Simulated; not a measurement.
{"formula": "TlZnRuCl6", "space_group": "P312", "property": "electric field gradients and quadrupole couplings", "method": {"name": "r²SCAN+rVV10", "program": "dft", "known_error": "In our tests on 74 crystals, none a known magnet or with a U, 83 quadrupole couplings lay typically 10% from the measured ones, but small ones can be far off, and in four salts with nearly degenerate d orbitals Fe's Mössbauer splittings were mostly 1.6 to 3 times too large."}, "notes": ["The gradients are for atoms at rest. Vzz is the tensor's principal value of largest size. A coupling is the size of eQVzz/h, for the isotope's tabulated quadrupole moment Q (Stone, IAEA, INDC(NDS)-0833, 2021).", "Spin–orbit coupling is left out, which can move the gradients at and beside Tl. In our tests it moved some heavy elements' by next to nothing, and Bi's in Bi₂Se₃ by over half.", "We haven't compared a gradient at Tl with measurement, so the known error doesn't cover it.", "The remaining notes are on the crystal's structure and ground state.", "Without a U, the gap in r²SCAN+rVV10 of a compound with moments on an open d shell can be several times too narrow.", "The magnetic orders were compared without spin–orbit coupling, which is strong on Ru, and can change which is lowest.", "r²SCAN+rVV10 can choose the wrong magnetic order, or give one to a crystal that really has none."], "caution": "Some of these results are doubtful; see the notes after them.", "values": {"sites": {"Tl": {"Vzz_1e21_V_per_m2": -7.87, "asymmetry": 0.11}, "Zn": {"Vzz_1e21_V_per_m2": 1.05, "asymmetry": 0.08, "isotope": "67Zn", "quadrupole_coupling_size_MHz": 3.09, "highest_NQR_line_MHz": 0.925}, "Ru": {"Vzz_1e21_V_per_m2": -17.8, "asymmetry": 0.49, "isotope": "101Ru", "quadrupole_coupling_size_MHz": 199, "highest_NQR_line_MHz": 57.1}, "Cl": {"Vzz_1e21_V_per_m2": -13.8, "asymmetry": 0.9, "isotope": "35Cl", "quadrupole_coupling_size_MHz": 27.2, "highest_NQR_line_MHz": 15.3}}}, "structure": {"cell": {"a": 6.238, "c": 6.991}, "sites": [["Tl", "1a", 0, 0, 0], ["Zn", "1d", "1/3", "2/3", 0.5], ["Ru", "1f", "2/3", "1/3", 0.5], ["Cl", "6l", 0.3733, 0.0105, 0.3044]], "relaxed_in": "r²SCAN+rVV10", "starting_structure": "a calculated one from the Alexandria database"}, "ground_state": {"method": "r²SCAN+rVV10", "program": "dft", "energy_above_hull_meV_per_atom": 52, "magnetic_order": "antiferromagnetic", "kind_of_order_is_decided_in_this_method": false}, "notes_on_the_results": {"notes": ["By Löwdin's projections, Cl's p orbital along the axis of Vzz holds 1.96 electrons, and the two across it 1.74 each on average. These counts move charge from anions to cations, so they compare only between sites with like neighbours, and to about 0.03 electron. In our tests such counts followed large changes of a gradient, but not always those of about 10%.", "The gradients are those of the magnetic state, whose order, uneven filling of the orbitals or slight distortion can give a site a gradient or an asymmetry that the structure's symmetry forbids. Where it makes a site's atoms differ, the largest is given. Vzz runs from −13.8 to +12.2 at Cl. An NQR line leaves out the hyperfine field of that order, which would split it.", "Where the asymmetry is near 1, Vzz's sign and axis say little.", "The remaining notes are on the crystal's structure and ground state.", "The magnetic order is undecided, since the lowest states are too close to rank with confidence.", "A distortion to a lower symmetry strains the crystal by up to 0.8% and shifts atoms by up to 0.03 Å, which is averaged out in the structure that is given."]}, "run_times": {"this_property": ["r²SCAN+rVV10 single point with electric field gradients (18 atoms, 96 k-points, spin-polarised): 71 s on 16 vCPUs (Intel Xeon).", "r²SCAN+rVV10 single point (18 atoms, 96 k-points, spin-polarised): 34 s on 16 vCPUs (AMD EPYC).", "Together these used 28 vCPU-minutes."]}}